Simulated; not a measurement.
{"formula": "NaGd2TaO6", "space_group": "P2_1/c", "property": "electric field gradients and quadrupole couplings", "method": {"name": "r²SCAN", "program": "dft", "known_error": "In our tests on 74 crystals, none a known magnet or with a U, 83 quadrupole couplings lay typically 10% from the measured ones, but small ones can be far off, and in four salts with nearly degenerate d orbitals Fe's Mössbauer splittings were mostly 1.6 to 3 times too large."}, "notes": ["The gradients are for atoms at rest. Vzz is the tensor's principal value of largest size. A coupling is the size of eQVzz/h, for the isotope's tabulated quadrupole moment Q (Stone, IAEA, INDC(NDS)-0833, 2021). A site's number counts its element's sites in the structure's order.", "Spin–orbit coupling is left out, which can move the gradients at and beside Gd and Ta. In our tests it moved some heavy elements' by next to nothing, and Bi's in Bi₂Se₃ by over half.", "The gradient at Gd is less sure than the known error says: in our tests on three metals, Gd's was 0.4 to 1.6 times the measured one.", "The gradients are those of the magnetic state, whose order, uneven filling of the orbitals or slight distortion can give a site a gradient or an asymmetry that the structure's symmetry forbids. Where it makes a site's atoms differ, the largest is given. An NQR line leaves out the hyperfine field of that order, which would split it.", "The remaining notes are on the crystal's structure and ground state.", "In a wide-gap oxide of Ti, V, Nb, Ta, Mo or W, the gap in r²SCAN is typically 0 to 15% below the measured edge of absorption, by our tests.", "r²SCAN can choose the wrong magnetic order, or give one to a crystal that really has none."], "caution": "Some of these results are doubtful; see the notes after them.", "structure": {"cell": {"a": 5.495, "b": 5.832, "c": 9.63, "beta": 122.87}, "sites": [["Na", "2a", 0, 0, 0], ["Gd", "4e", 0.2148, 0.0642, 0.74], ["Ta", "2d", 0.5, 0, 0.5], ["O", "4e", 0.1522, 0.1758, 0.4451], ["O", "4e", 0.2463, 0.7214, 0.4117], ["O", "4e", 0.4169, 0.0729, 0.276]], "relaxed_in": "r²SCAN", "starting_structure": "a guess, made by putting other elements into another crystal's structure, and relaxing or resizing it with learned potentials"}, "values": {"sites": {"Na": {"Vzz_1e21_V_per_m2": -1.05, "asymmetry": 0.82, "Vzz_axis": "towards a neighbouring O", "isotope": "23Na", "quadrupole_coupling_size_MHz": 2.65, "highest_NQR_line_MHz": 1.46}, "Gd": {"Vzz_1e21_V_per_m2": 19.5, "asymmetry": 0.97, "isotope": "155Gd", "quadrupole_coupling_size_MHz": 598, "highest_NQR_line_MHz": 343}, "Ta": {"Vzz_1e21_V_per_m2": -10.4, "asymmetry": 0.78, "isotope": "181Ta", "quadrupole_coupling_size_MHz": 796, "highest_NQR_line_MHz": 159}, "O1": {"Vzz_1e21_V_per_m2": 2.62, "asymmetry": 0.36, "isotope": "17O", "quadrupole_coupling_size_MHz": 1.62, "highest_NQR_line_MHz": 0.475}, "O2": {"Vzz_1e21_V_per_m2": -1.79, "asymmetry": 0.66, "isotope": "17O", "quadrupole_coupling_size_MHz": 1.11, "highest_NQR_line_MHz": 0.311}, "O3": {"Vzz_1e21_V_per_m2": 0.82, "asymmetry": 0.95, "isotope": "17O", "quadrupole_coupling_size_MHz": 0.506, "highest_NQR_line_MHz": 0.135}}}, "ground_state": {"method": "r²SCAN", "program": "dft", "energy_above_hull_meV_per_atom": 23, "magnetic_order": "antiferromagnetic"}, "notes_on_the_results": {"notes": ["Where the asymmetry is near 1, Vzz's sign and axis say little."]}, "run_times": {"this_property": ["r²SCAN single point with electric field gradients (20 atoms, 150 k-points, spin-polarised): 1.8 min on 16 vCPUs (Intel Xeon)."]}}